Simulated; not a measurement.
{"material": "amorphous Al₀.₆Zr₀.₄O₁.₇ on InAlAs₂", "family": "amorphous insulators on silicon, germanium and other cubic channels", "design": {"channel": "InAlAs2", "host": "Al", "guest": "Zr", "share": 0.4, "nitrogen": 0}, "what": "one periodic stack of amorphous Al₀.₆Zr₀.₄O₁.₇ and InAlAs₂(001), with two interfaces", "formula": "Al58In24Zr23As40O109", "method": "A stack is periodic, with two abrupt interfaces on InAlAs₂(001), and has no native oxide, interlayer, hydrogen or fixed charge. Both of the channel's faces end in Al and In. The insulator has just enough extra anions to take the electrons of the faces' cut bonds. The channel is an unstrained, ordered cell of eight atoms, and not a random alloy. The insulator was melted and quenched between the faces by the learned potential PET-MAD, with every mass set to 25 u, under restraints that keep the channel whole, its back bonds free of anions, the anions apart and the film unpolarised. Then r²SCAN relaxed it for up to about eight steps at one k-point, with the channel's inner planes held, and lined up the two sides by the potentials at their atoms. The insulator's edges are medians over 6 cells of the glass alone, which PET-MAD quenched and r²SCAN relaxed. They are from PBE0 with 1/ε∞ of exact exchange, in one snapshot of PET-MAD's zero-point and 300 K vibrations. The channel's edges are HSE06's at r²SCAN's lattice, with the valence edge raised as spin–orbit coupling raises r²SCAN's. The code is our DFT code, but for the channel's lattice and spin–orbit shift and the glass's ε∞, which are VASP's.", "check_against_measurements": {"summary": "This method failed its check, against internal photoemission from one group on 12 channels and photoemission from seven groups on silicon. Between channels, a change in the insulator's conduction edge over the channel's valence edge was 0.68 eV off (root mean square), where 0.5 was allowed and predicting no change gives 0.70. A change of insulator was 0.69 eV off for electrons, against 0.64, and 0.87 for holes, against 0.92. Without silica, both were about twice as far off as predicting no change. Against internal photoemission, the conduction edges of insulators other than silica lay 0.5 eV too low on silicon, on average, and 0.5 eV too high on germanium. Barriers for holes were 0.7 eV too high on average, and Al₂O₃'s and HfO₂'s on silicon 0.9 to 2.3 eV too high. Nine of the alloy channels weren't compared, SiGe among them. The channel's gap, which the barrier for electrons subtracts, is unchecked, as are the density, the permittivity and the bonds.", "properties": {}}, "caveats": ["The potential feels no long-range field, and it sets where the ions near the interface end up, and so the interface's dipole. Melting eight pairs again in r²SCAN moved their mean barriers by up to 0.7 eV, and the standard errors leave that out.", "A stack has a gap if r²SCAN gives it over 0.3 eV at its one k-point. The others are averaged in, and the mean is unsound if they are the majority.", "By our own rule, a cell is partly crystallised if its cations' strongest Bragg peak is over half a perfect crystal's. Glassy ones have 0.15 to 0.4 of it, and some lie between.", "The hybrid's gaps of these glasses can miss those of real films by about 2 eV either way. Silica's is 9.9 eV against a measured 8.9 (Afanas'ev and Stesmans, 2000)."], "against_photoemission": "This very pair wasn't compared. In the check's Al₂O₃ on InAlAs₂, the insulator's conduction edge over the channel's valence edge is 0.50 eV below one group's measured value, and the barrier for holes is 1.56 eV above what follows from that group's gap of the insulator. This design may miss by another amount.", "this_stack": {"electron_barrier_ev": 1.631, "hole_barrier_ev": 3.645, "r2scan_gap_at_one_k_point_ev": 1.172}, "mean_of_all_stacks": {"electron_barrier_ev": 1.869, "hole_barrier_ev": 3.407, "percent_with_a_gap": 100.0}, "partly_crystallised": false, "strongest_bragg_peak_of_the_cations": 0.134, "mean_atom_of_the_channel_faces": {"bonds_to_insulator_anions": 2.125, "bonds_to_insulator_cations": 0.312, "bonds_along_the_face": 0.0, "share_with_under_four_bonds": 0.062}, "largest_force_left_ev_angstrom": 0.065, "quench_ps": 13.8, "structure_from_learned_potential": {"lattice_angstrom": [[11.771, 0.0, 0.0], [0.0, 11.771, 0.0], [0.0, 0.0, 32.288]], "sites_fractional": [["Al", 0.018, 0.995, 0.4491], ["In", 0.2239, 0.229, 0.4435], ["Al", 0.9696, 0.4709, 0.4613], ["In", 0.2813, 0.7382, 0.4613], ["Al", 0.4819, 0.0102, 0.4398], ["In", 0.7822, 0.2357, 0.4593], ["Al", 0.4984, 0.4812, 0.4713], ["In", 0.6808, 0.6826, 0.4542], ["As", 0.0997, 0.3818, 0.4096], ["As", 0.3769, 0.1394, 0.3975], ["As", 0.1265, 0.8503, 0.412], ["As", 0.4112, 0.6142, 0.4138], ["As", 0.6192, 0.3617, 0.4197], ["As", 0.8931, 0.1157, 0.4058], ["As", 0.6079, 0.8614, 0.4097], ["As", 0.8747, 0.6192, 0.4172], ["Al", 0.9986, 0.2497, 0.3627], ["In", 0.2408, 0.9888, 0.364], ["Al", 0.9968, 0.7458, 0.3665], ["In", 0.2547, 0.5052, 0.3683], ["Al", 0.5089, 0.2617, 0.3639], ["In", 0.7465, 0.9935, 0.3653], ["Al", 0.4976, 0.7429, 0.3633], ["In", 0.743, 0.4909, 0.3677], ["As", 0.1142, 0.125, 0.319], ["As", 0.3858, 0.375, 0.319], ["As", 0.1142, 0.625, 0.319], ["As", 0.3858, 0.875, 0.319], ["As", 0.6142, 0.125, 0.319], ["As", 0.8858, 0.375, 0.319], ["As", 0.6142, 0.625, 0.319], ["As", 0.8858, 0.875, 0.319], ["Al", 0.0, 0.0, 0.2734], ["In", 0.25, 0.25, 0.2734], ["Al", 0.0, 0.5, 0.2734], ["In", 0.25, 0.75, 0.2734], ["Al", 0.5, 0.0, 0.2734], ["In", 0.75, 0.25, 0.2734], ["Al", 0.5, 0.5, 0.2734], ["In", 0.75, 0.75, 0.2734], ["As", 0.1142, 0.375, 0.2278], ["As", 0.3858, 0.125, 0.2278], ["As", 0.1142, 0.875, 0.2278], ["As", 0.3858, 0.625, 0.2278], ["As", 0.6142, 0.375, 0.2278], ["As", 0.8858, 0.125, 0.2278], ["As", 0.6142, 0.875, 0.2278], ["As", 0.8858, 0.625, 0.2278], ["Al", 0.0, 0.25, 0.1823], ["In", 0.25, 0.0, 0.1823], ["Al", 0.0, 0.75, 0.1823], ["In", 0.25, 0.5, 0.1823], ["Al", 0.5, 0.25, 0.1823], ["In", 0.75, 0.0, 0.1823], ["Al", 0.5, 0.75, 0.1823], ["In", 0.75, 0.5, 0.1823], ["As", 0.1142, 0.125, 0.1367], ["As", 0.3858, 0.375, 0.1367], ["As", 0.1142, 0.625, 0.1367], ["As", 0.3858, 0.875, 0.1367], ["As", 0.6142, 0.125, 0.1367], ["As", 0.8858, 0.375, 0.1367], ["As", 0.6142, 0.625, 0.1367], ["As", 0.8858, 0.875, 0.1367], ["Al", 0.0057, 0.9971, 0.0906], ["In", 0.2534, 0.245, 0.0883], ["Al", 0.9961, 0.5087, 0.0866], ["In", 0.2374, 0.7601, 0.0915], ["Al", 0.4967, 0.006, 0.0904], ["In", 0.744, 0.257, 0.092], ["Al", 0.5005, 0.4992, 0.0949], ["In", 0.7447, 0.7575, 0.0902], ["As", 0.1184, 0.3834, 0.0389], ["As", 0.4027, 0.1373, 0.0423], ["As", 0.1027, 0.8694, 0.0412], ["As", 0.3925, 0.6329, 0.056], ["As", 0.6117, 0.3874, 0.0466], ["As", 0.8869, 0.1347, 0.0503], ["As", 0.5999, 0.8726, 0.0453], ["As", 0.8764, 0.6442, 0.038], ["Al", 0.0082, 0.238, 0.0008], ["In", 0.281, 0.9743, 0.0121], ["Al", 0.9172, 0.7888, 0.9791], ["In", 0.2963, 0.4953, 0.0053], ["Al", 0.5373, 0.3376, 0.9785], ["In", 0.7435, 0.0047, 0.0113], ["Al", 0.4615, 0.7257, 0.9912], ["In", 0.7061, 0.5455, 0.9984], ["O", 0.2254, 0.2393, 0.509], ["O", 0.8115, 0.302, 0.5616], ["O", 0.1636, 0.5227, 0.632], ["O", 0.7059, 0.0671, 0.6758], ["O", 0.0222, 0.7197, 0.9482], ["Zr", 0.3376, 0.5105, 0.8272], ["O", 0.6807, 0.5753, 0.8874], ["O", 0.2582, 0.708, 0.762], ["O", 0.5099, 0.6491, 0.7252], ["O", 0.3511, 0.6359, 0.9658], ["Zr", 0.6752, 0.1005, 0.7615], ["O", 0.1361, 0.7987, 0.8326], ["O", 0.981, 0.3983, 0.5822], ["Zr", 0.94, 0.2221, 0.5956], ["Al", 0.7524, 0.8323, 0.8142], ["O", 0.3805, 0.3606, 0.7934], ["O", 0.0194, 0.1255, 0.5522], ["O", 0.364, 0.9505, 0.4624], ["O", 0.148, 0.2129, 0.8243], ["Zr", 0.5462, 0.3388, 0.8088], ["O", 0.8928, 0.8654, 0.8293], ["Al", 0.2021, 0.9402, 0.5878], ["O", 0.0234, 0.9156, 0.7513], ["O", 0.6424, 0.4212, 0.9525], ["Al", 0.2136, 0.9717, 0.6768], ["Al", 0.3894, 0.7507, 0.5688], ["O", 0.3521, 0.9484, 0.6983], ["O", 0.9821, 0.6628, 0.6167], ["O", 0.3612, 0.6793, 0.8385], ["Zr", 0.9247, 0.0728, 0.9386], ["Zr", 0.6526, 0.7259, 0.9097], ["Zr", 0.3805, 0.7656, 0.7168], ["O", 0.125, 0.2699, 0.6148], ["Zr", 0.3518, 0.5385, 0.6333], ["O", 0.917, 0.2012, 0.662], ["O", 0.4345, 0.8436, 0.7684], ["Zr", 0.387, 0.3292, 0.906], ["O", 0.2724, 0.8276, 0.8993], ["O", 0.4122, 0.396, 0.5003], ["O", 0.0662, 0.1437, 0.9001], ["O", 0.754, 0.2371, 0.7271], ["Zr", 0.6302, 0.6863, 0.6669], ["O", 0.6796, 0.8169, 0.8602], ["Zr", 0.6427, 0.0646, 0.5229], ["Zr", 0.6196, 0.5906, 0.766], ["Al", 0.1211, 0.4147, 0.5976], ["Zr", 0.8882, 0.622, 0.7426], ["O", 0.7106, 0.2913, 0.6368], ["Al", 0.9135, 0.6306, 0.9225], ["O", 0.3614, 0.2333, 0.5749], ["O", 0.7983, 0.5478, 0.5528], ["O", 0.8922, 0.7743, 0.5584], ["Al", 0.9461, 0.9859, 0.8569], ["O", 0.5899, 0.4222, 0.5758], ["Al", 0.1321, 0.2696, 0.8758], ["O", 0.3557, 0.7978, 0.5187], ["O", 0.9535, 0.9377, 0.4921], ["O", 0.3375, 0.3732, 0.6466], ["O", 0.8785, 0.4966, 0.9387], ["O", 0.7177, 0.9181, 0.5457], ["O", 0.7494, 0.6997, 0.7841], ["O", 0.0004, 0.701, 0.7812], ["O", 0.2175, 0.0416, 0.6281], ["Al", 0.3842, 0.914, 0.9281], ["O", 0.6302, 0.1326, 0.8717], ["O", 0.2562, 0.3691, 0.8575], ["O", 0.5379, 0.0561, 0.7265], ["Zr", 0.3562, 0.662, 0.9055], ["O", 0.2399, 0.9496, 0.7743], ["Zr", 0.5997, 0.58, 0.5695], ["Al", 0.9137, 0.3678, 0.9172], ["Zr", 0.5252, 0.9949, 0.6673], ["O", 0.2282, 0.0066, 0.5389], ["O", 0.8589, 0.0961, 0.8752], ["Al", 0.152, 0.5568, 0.5233], ["Al", 0.7656, 0.2095, 0.674], ["O", 0.7167, 0.9576, 0.7846], ["O", 0.7278, 0.6097, 0.7109], ["O", 0.273, 0.0156, 0.945], ["O", 0.8665, 0.3794, 0.4842], ["Al", 0.8492, 0.6519, 0.5878], ["O", 0.3992, 0.3909, 0.9668], ["Al", 0.3169, 0.3348, 0.5341], ["Al", 0.5995, 0.1072, 0.9256], ["O", 0.5357, 0.151, 0.7963], ["O", 0.1583, 0.5372, 0.8133], ["O", 0.9829, 0.6348, 0.8743], ["Zr", 0.2853, 0.2201, 0.63], ["Al", 0.1317, 0.6299, 0.7706], ["Al", 0.9993, 0.8656, 0.7024], ["O", 0.7948, 0.1166, 0.5094], ["O", 0.0766, 0.117, 0.9789], ["O", 0.507, 0.5253, 0.8068], ["O", 0.9416, 0.7296, 0.6955], ["O", 0.4334, 0.125, 0.6399], ["O", 0.7184, 0.6465, 0.6139], ["Al", 0.8859, 0.4295, 0.5388], ["O", 0.1376, 0.0793, 0.703], ["Al", 0.7593, 0.2009, 0.8595], ["Zr", 0.3066, 0.8293, 0.8147], ["O", 0.037, 0.3916, 0.8833], ["Al", 0.1409, 0.1187, 0.52], ["O", 0.8751, 0.4599, 0.7596], ["O", 0.5208, 0.2269, 0.9417], ["Al", 0.4755, 0.1167, 0.5845], ["Zr", 0.1184, 0.0879, 0.7749], ["Zr", 0.3981, 0.0264, 0.7655], ["Al", 0.037, 0.751, 0.5748], ["Al", 0.4889, 0.0825, 0.8553], ["O", 0.3064, 0.8405, 0.599], ["Al", 0.0892, 0.5305, 0.8641], ["O", 0.2159, 0.4376, 0.5549], ["O", 0.4005, 0.8619, 0.9801], ["O", 0.2893, 0.6593, 0.6739], ["O", 0.4079, 0.9786, 0.8286], ["O", 0.5976, 0.1893, 0.565], ["O", 0.5441, 0.7631, 0.5762], ["Al", 0.1768, 0.1235, 0.9376], ["Zr", 0.1035, 0.6544, 0.6674], ["Al", 0.6394, 0.8713, 0.5896], ["O", 0.3982, 0.6001, 0.5769], ["Zr", 0.1043, 0.7793, 0.8951], ["O", 0.0588, 0.8969, 0.5816], ["Al", 0.9901, 0.113, 0.6982], ["O", 0.2103, 0.585, 0.4762], ["Zr", 0.9005, 0.957, 0.5478], ["O", 0.0529, 0.0004, 0.8216], ["O", 0.653, 0.4157, 0.7667], ["O", 0.977, 0.156, 0.7494], ["Al", 0.7872, 0.3425, 0.7642], ["O", 0.1447, 0.6762, 0.5539], ["O", 0.587, 0.583, 0.4989], ["O", 0.0113, 0.5072, 0.5118], ["O", 0.4596, 0.0291, 0.5394], ["O", 0.7304, 0.0806, 0.9503], ["O", 0.594, 0.6711, 0.9725], ["O", 0.4872, 0.0149, 0.908], ["O", 0.1331, 0.84, 0.6767], ["O", 0.4002, 0.5, 0.8872], ["O", 0.85, 0.0568, 0.601], ["O", 0.3979, 0.2055, 0.8563], ["O", 0.9253, 0.979, 0.6793], ["Al", 0.3537, 0.9488, 0.5155], ["O", 0.5877, 0.0815, 0.4665], ["O", 0.5657, 0.9939, 0.6058], ["O", 0.9258, 0.2589, 0.9546], ["Al", 0.0208, 0.8486, 0.7993], ["O", 0.2939, 0.1599, 0.7712], ["O", 0.1139, 0.096, 0.4671], ["Al", 0.6744, 0.4315, 0.8996], ["O", 0.0792, 0.5762, 0.7221], ["O", 0.2354, 0.2552, 0.9216], ["Al", 0.2932, 0.2513, 0.8166], ["O", 0.8111, 0.7313, 0.9409], ["O", 0.1889, 0.6121, 0.8939], ["O", 0.7457, 0.2422, 0.8061], ["O", 0.0004, 0.9278, 0.9037], ["O", 0.7899, 0.3307, 0.887], ["Al", 0.6755, 0.3048, 0.5859], ["O", 0.5221, 0.5793, 0.6425], ["O", 0.5203, 0.8223, 0.6759], ["O", 0.8922, 0.9354, 0.9772], ["O", 0.7246, 0.858, 0.6357], ["O", 0.5686, 0.3633, 0.8683], ["Al", 0.8038, 0.983, 0.6463], ["O", 0.4828, 0.7793, 0.9117]]}, "structure_after_r2scan": {"lattice_angstrom": [[11.771, 0.0, 0.0], [0.0, 11.771, 0.0], [0.0, 0.0, 32.288]], "sites_fractional": [["Al", 0.019, 0.9948, 0.4487], ["In", 0.2242, 0.2294, 0.4434], ["Al", 0.9678, 0.4702, 0.4617], ["In", 0.2818, 0.7378, 0.4612], ["Al", 0.484, 0.0104, 0.4398], ["In", 0.7814, 0.235, 0.4598], ["Al", 0.4986, 0.4811, 0.47], ["In", 0.6853, 0.6874, 0.4521], ["As", 0.0993, 0.3814, 0.4101], ["As", 0.377, 0.1395, 0.3979], ["As", 0.1273, 0.8494, 0.4124], ["As", 0.4107, 0.6141, 0.4133], ["As", 0.6194, 0.3608, 0.42], ["As", 0.8929, 0.1165, 0.4064], ["As", 0.6093, 0.8628, 0.409], ["As", 0.8765, 0.6197, 0.4171], ["Al", 0.9986, 0.2496, 0.3629], ["In", 0.2411, 0.9888, 0.364], ["Al", 0.9977, 0.7464, 0.3662], ["In", 0.2539, 0.5046, 0.3681], ["Al", 0.509, 0.2612, 0.3637], ["In", 0.7477, 0.995, 0.3649], ["Al", 0.4976, 0.7434, 0.363], ["In", 0.7437, 0.4914, 0.3677], ["As", 0.1142, 0.125, 0.319], ["As", 0.3858, 0.375, 0.319], ["As", 0.1142, 0.625, 0.319], ["As", 0.3858, 0.875, 0.319], ["As", 0.6142, 0.125, 0.319], ["As", 0.8858, 0.375, 0.319], ["As", 0.6142, 0.625, 0.319], ["As", 0.8858, 0.875, 0.319], ["Al", 0.0, 0.0, 0.2734], ["In", 0.25, 0.25, 0.2734], ["Al", 0.0, 0.5, 0.2734], ["In", 0.25, 0.75, 0.2734], ["Al", 0.5, 0.0, 0.2734], ["In", 0.75, 0.25, 0.2734], ["Al", 0.5, 0.5, 0.2734], ["In", 0.75, 0.75, 0.2734], ["As", 0.1142, 0.375, 0.2278], ["As", 0.3858, 0.125, 0.2278], ["As", 0.1142, 0.875, 0.2278], ["As", 0.3858, 0.625, 0.2278], ["As", 0.6142, 0.375, 0.2278], ["As", 0.8858, 0.125, 0.2278], ["As", 0.6142, 0.875, 0.2278], ["As", 0.8858, 0.625, 0.2278], ["Al", 0.0, 0.25, 0.1823], ["In", 0.25, 0.0, 0.1823], ["Al", 0.0, 0.75, 0.1823], ["In", 0.25, 0.5, 0.1823], ["Al", 0.5, 0.25, 0.1823], ["In", 0.75, 0.0, 0.1823], ["Al", 0.5, 0.75, 0.1823], ["In", 0.75, 0.5, 0.1823], ["As", 0.1142, 0.125, 0.1367], ["As", 0.3858, 0.375, 0.1367], ["As", 0.1142, 0.625, 0.1367], ["As", 0.3858, 0.875, 0.1367], ["As", 0.6142, 0.125, 0.1367], ["As", 0.8858, 0.375, 0.1367], ["As", 0.6142, 0.625, 0.1367], ["As", 0.8858, 0.875, 0.1367], ["Al", 0.0055, 0.9968, 0.0903], ["In", 0.2539, 0.2449, 0.0882], ["Al", 0.9959, 0.5085, 0.0866], ["In", 0.2367, 0.7607, 0.0915], ["Al", 0.4955, 0.0064, 0.0901], ["In", 0.7435, 0.2575, 0.0924], ["Al", 0.4996, 0.5002, 0.0944], ["In", 0.7443, 0.7575, 0.09], ["As", 0.1177, 0.3833, 0.0385], ["As", 0.4017, 0.1375, 0.0414], ["As", 0.1012, 0.8683, 0.0401], ["As", 0.3941, 0.6369, 0.0554], ["As", 0.6093, 0.3849, 0.0463], ["As", 0.8866, 0.136, 0.0504], ["As", 0.5979, 0.8718, 0.0444], ["As", 0.8768, 0.6442, 0.0377], ["Al", 0.0065, 0.2374, 0.0007], ["In", 0.2779, 0.9757, 0.0111], ["Al", 0.9169, 0.7897, 0.9797], ["In", 0.2945, 0.4978, 0.0056], ["Al", 0.5347, 0.3393, 0.9778], ["In", 0.7428, 0.0068, 0.0118], ["Al", 0.4594, 0.7271, 0.9897], ["In", 0.7041, 0.5459, 0.999], ["O", 0.2259, 0.2398, 0.509], ["O", 0.809, 0.3044, 0.564], ["O", 0.1594, 0.5208, 0.6336], ["O", 0.7027, 0.0665, 0.6741], ["O", 0.0203, 0.7207, 0.948], ["Zr", 0.3342, 0.5099, 0.8264], ["O", 0.6801, 0.5762, 0.8867], ["O", 0.2533, 0.7095, 0.7617], ["O", 0.5076, 0.6536, 0.7287], ["O", 0.349, 0.6365, 0.9647], ["Zr", 0.6729, 0.0989, 0.7618], ["O", 0.1317, 0.7998, 0.8324], ["O", 0.9811, 0.3978, 0.582], ["Zr", 0.9418, 0.221, 0.5951], ["Al", 0.751, 0.8323, 0.815], ["O", 0.3783, 0.3601, 0.7929], ["O", 0.0204, 0.1256, 0.5516], ["O", 0.3671, 0.9494, 0.4626], ["O", 0.146, 0.2125, 0.8238], ["Zr", 0.5435, 0.3389, 0.8088], ["O", 0.8908, 0.8677, 0.8296], ["Al", 0.2018, 0.9392, 0.5873], ["O", 0.0198, 0.9158, 0.7508], ["O", 0.6387, 0.4234, 0.9521], ["Al", 0.2102, 0.9716, 0.6761], ["Al", 0.3899, 0.749, 0.5693], ["O", 0.3483, 0.9473, 0.6979], ["O", 0.9792, 0.6639, 0.6171], ["O", 0.3585, 0.6785, 0.8373], ["Zr", 0.9196, 0.0739, 0.9388], ["Zr", 0.6515, 0.7255, 0.9101], ["Zr", 0.3781, 0.7645, 0.7173], ["O", 0.1224, 0.269, 0.6152], ["Zr", 0.3501, 0.5392, 0.634], ["O", 0.9117, 0.2025, 0.6614], ["O", 0.4287, 0.8461, 0.7686], ["Zr", 0.3836, 0.329, 0.9059], ["O", 0.272, 0.8288, 0.8963], ["O", 0.414, 0.3978, 0.5007], ["O", 0.0621, 0.1449, 0.8991], ["O", 0.7499, 0.2349, 0.7271], ["Zr", 0.6273, 0.6834, 0.6675], ["O", 0.6767, 0.8187, 0.8607], ["Zr", 0.6425, 0.0663, 0.5232], ["Zr", 0.6184, 0.5907, 0.7673], ["Al", 0.1206, 0.4145, 0.5981], ["Zr", 0.8853, 0.6215, 0.7428], ["O", 0.6963, 0.2949, 0.6392], ["Al", 0.9113, 0.6319, 0.9226], ["O", 0.3606, 0.2324, 0.5747], ["O", 0.7967, 0.5501, 0.5527], ["O", 0.8888, 0.7751, 0.559], ["Al", 0.9454, 0.9889, 0.8569], ["O", 0.5883, 0.4256, 0.5757], ["Al", 0.1293, 0.2706, 0.8752], ["O", 0.3578, 0.7966, 0.5191], ["O", 0.955, 0.9366, 0.492], ["O", 0.3344, 0.3722, 0.6461], ["O", 0.8771, 0.4978, 0.9387], ["O", 0.7154, 0.9192, 0.5454], ["O", 0.7482, 0.7002, 0.785], ["O", 0.9966, 0.7026, 0.7814], ["O", 0.215, 0.0409, 0.6274], ["Al", 0.3822, 0.9145, 0.927], ["O", 0.6281, 0.1343, 0.8717], ["O", 0.2532, 0.3689, 0.8567], ["O", 0.5365, 0.0536, 0.7268], ["Zr", 0.3543, 0.6619, 0.9046], ["O", 0.2364, 0.9506, 0.775], ["Zr", 0.6099, 0.5796, 0.5638], ["Al", 0.9117, 0.369, 0.9173], ["Zr", 0.5209, 0.9937, 0.6676], ["O", 0.2292, 0.0055, 0.5384], ["O", 0.8555, 0.0969, 0.8751], ["Al", 0.1518, 0.5566, 0.5239], ["Al", 0.7595, 0.2099, 0.6736], ["O", 0.7152, 0.9556, 0.7843], ["O", 0.7252, 0.61, 0.712], ["O", 0.2691, 0.0144, 0.9435], ["O", 0.8653, 0.3787, 0.4854], ["Al", 0.8462, 0.6546, 0.5893], ["O", 0.3958, 0.3919, 0.9661], ["Al", 0.3173, 0.3357, 0.534], ["Al", 0.5968, 0.1083, 0.9253], ["O", 0.5334, 0.1461, 0.797], ["O", 0.1543, 0.5384, 0.8133], ["O", 0.9803, 0.6376, 0.8743], ["Zr", 0.2841, 0.22, 0.6298], ["Al", 0.1277, 0.6315, 0.7708], ["Al", 0.9951, 0.866, 0.702], ["O", 0.7969, 0.1151, 0.5111], ["O", 0.0738, 0.1168, 0.978], ["O", 0.5055, 0.5231, 0.8073], ["O", 0.9379, 0.7299, 0.6959], ["O", 0.4307, 0.1237, 0.6397], ["O", 0.7145, 0.6413, 0.6144], ["Al", 0.8857, 0.4299, 0.5392], ["O", 0.1336, 0.0789, 0.7022], ["Al", 0.7568, 0.2024, 0.8596], ["Zr", 0.3026, 0.8309, 0.8161], ["O", 0.0347, 0.3931, 0.8831], ["Al", 0.1426, 0.1181, 0.5197], ["O", 0.8717, 0.4589, 0.7596], ["O", 0.518, 0.229, 0.9408], ["Al", 0.4745, 0.1154, 0.5848], ["Zr", 0.1159, 0.0887, 0.7743], ["Zr", 0.3954, 0.0258, 0.7659], ["Al", 0.0339, 0.7519, 0.5748], ["Al", 0.488, 0.0835, 0.8545], ["O", 0.3079, 0.8414, 0.599], ["Al", 0.0858, 0.5327, 0.864], ["O", 0.2151, 0.4367, 0.5555], ["O", 0.3966, 0.8623, 0.9792], ["O", 0.284, 0.6617, 0.6745], ["O", 0.4041, 0.9791, 0.829], ["O", 0.5967, 0.1896, 0.5663], ["O", 0.5463, 0.7575, 0.5761], ["Al", 0.1727, 0.1224, 0.9364], ["Zr", 0.1009, 0.654, 0.6679], ["Al", 0.6385, 0.8697, 0.5892], ["O", 0.3944, 0.6004, 0.5786], ["Zr", 0.1011, 0.7809, 0.8949], ["O", 0.0582, 0.8973, 0.581], ["Al", 0.9862, 0.1141, 0.6976], ["O", 0.2138, 0.5848, 0.4776], ["Zr", 0.8982, 0.9588, 0.5467], ["O", 0.0508, 0.0017, 0.8212], ["O", 0.6504, 0.4147, 0.767], ["O", 0.9754, 0.1578, 0.7489], ["Al", 0.7838, 0.3411, 0.7639], ["O", 0.1417, 0.6746, 0.5552], ["O", 0.5907, 0.5817, 0.4975], ["O", 0.0107, 0.5073, 0.512], ["O", 0.4604, 0.0286, 0.5396], ["O", 0.7282, 0.0828, 0.9501], ["O", 0.592, 0.671, 0.9719], ["O", 0.4853, 0.0157, 0.9075], ["O", 0.1284, 0.8411, 0.6762], ["O", 0.3965, 0.4998, 0.8862], ["O", 0.8501, 0.0573, 0.6005], ["O", 0.396, 0.2058, 0.8556], ["O", 0.9213, 0.9801, 0.6792], ["Al", 0.3553, 0.9473, 0.5155], ["O", 0.59, 0.082, 0.4667], ["O", 0.5624, 0.9898, 0.6064], ["O", 0.9239, 0.2601, 0.9546], ["Al", 0.0176, 0.8505, 0.7991], ["O", 0.2916, 0.1607, 0.7703], ["O", 0.115, 0.0955, 0.4669], ["Al", 0.6723, 0.4327, 0.8995], ["O", 0.0751, 0.576, 0.7226], ["O", 0.2326, 0.2541, 0.9207], ["Al", 0.291, 0.2512, 0.816], ["O", 0.8094, 0.7322, 0.9411], ["O", 0.186, 0.6138, 0.8935], ["O", 0.7429, 0.2419, 0.8061], ["O", 0.9985, 0.929, 0.9036], ["O", 0.7879, 0.3318, 0.8871], ["Al", 0.6715, 0.3067, 0.5874], ["O", 0.5122, 0.5782, 0.6495], ["O", 0.5213, 0.822, 0.6769], ["O", 0.8884, 0.9357, 0.9769], ["O", 0.7271, 0.8562, 0.6342], ["O", 0.5677, 0.3641, 0.8677], ["Al", 0.8018, 0.9829, 0.6452], ["O", 0.4801, 0.7789, 0.9116]]}, "definitions": "The barrier for holes is the channel's valence edge less the insulator's, and that for electrons is the insulator's conduction edge less the channel's. By our own rule, the glass's valence edge passes over one filled level for every 20 anions, which in oxides usually puts it 0.2 to 0.7 eV under the highest, and with nitrogen can put it further. Its conduction edge passes over up to as many empty levels that are spread over fewer than ten atoms.", "run_times": ["r²SCAN and HSE06 on the channel's crystal in our DFT code (8 atoms): 322 s on 16 vCPUs (Intel Xeon).", "melt, quench and vibrations of the glass with PET-MAD, 6 runs (108 atoms): 985 to 3,198 s each on 4 vCPUs (AMD EPYC, Intel Xeon).", "r²SCAN relaxation of the glass in our DFT code, 6 runs (108 atoms): 69 to 282 s each on 16 vCPUs (AMD EPYC, Intel Xeon).", "levels of the glass in our DFT code, once with HSE06 and twice with dielectric-dependent PBE0, 6 runs (108 atoms): 236 to 320 s each on 16 vCPUs (AMD EPYC).", "melt and quench of the insulator on the channel with PET-MAD, 10 runs (254 atoms): 1,048 to 1,678 s each on 16 vCPUs (AMD EPYC).", "r²SCAN relaxation of the stack in our DFT code, 10 runs (254 atoms): 205 to 710 s each on 16 vCPUs (AMD EPYC, Intel Xeon)."]}